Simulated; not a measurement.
{"formula": "LaLu0.625Sc0.375O3", "space_group": "Pnma", "property": "random alloy", "of": {"alloy": "LaLu1-xScxO3", "x": 0.375}, "method": {"name": "r²SCAN on a special quasirandom cell of 120 atoms, at 0 K and without the entropy of mixing; the gap is HSE06's without spin–orbit coupling, self-consistent on one k-point, plus what a dense mesh adds in the end members, and with degenerate band edges averaged", "program": "The DFT code, and icet 4.0 for the arrangement", "known_error": "In our tests on crystals other than halides to which it gave 4 to 6 eV, HSE06 missed 14 measured band gaps by 0.4 eV on average, nearly always too narrow, and 28 edges of absorption by as much, either way; in 15 alloys, mostly of tetrahedral semiconductors, its bowing was 0.2 eV off on average."}, "notes": ["A point with no name holds a band edge of an end member, and in the alloy may lie on a valley's slope.", "The distances are means over each shared site's 6 nearest atoms.", "Coordinates of k are in the reciprocal axes of the conventional cell."], "values": {"band_gap_eV": 6.0, "band_gap_with_spin_orbit_eV": 5.78, "gap_type": "direct", "valence_top_at": "Γ", "conduction_bottom_at": "Γ", "gaps_to_the_conduction_edge_at_other_points_eV": {"near k = (0.05, 0.04, 0.25)": 6.1, "zone-boundary point k = (0.5, 0, 0.5)": 6.46}, "bowing_at_this_x_eV": 0.71, "bowing_with_spin_orbit_eV": 1.08, "end_members_gaps_in_this_structure_eV": {"LaLuO3": 6.32, "LaScO3": 5.85}, "mixing_energy_meV_per_atom": 7.1, "interaction_parameter_eV_per_shared_site": 0.151, "formation_energy_eV_per_atom": -3.795, "density_g_per_cm3": 7.35, "volume_Å3_per_atom": 14.15, "volume_above_vegards_law_percent": 0.1, "mean_nearest_neighbour_distances_Å": {"Lu–O": 2.2, "Sc–O": 2.13}}, "structure": {"cell": {"a": 5.936, "b": 8.269, "c": 5.765}, "sites": [["La", "4c", 0.0481, 0.25, 0.4869], [{"Lu": 0.625, "Sc": 0.375}, "4a", 0, 0, 0], ["O", "4c", 0.456, 0.25, 0.6122], ["O", "8d", 0.1988, 0.5595, 0.6978]], "relaxed_in": "r²SCAN", "starting_structure": "one between the relaxed LaLuO3 and LaScO3, both begun in the structure of LaLuO3, which is a calculated one from the Materials Project"}, "ground_state": {"method": "r²SCAN", "program": "dft", "energy_above_hull_meV_per_atom": 7}, "notes_on_the_results": {"notes": ["The gap with spin–orbit coupling is HSE06's, less the 0.22 eV that the coupling takes from r²SCAN's gap in this cell.", "The structure is the supercell's average, in LaLuO3's symmetry, and the atoms lie up to 0.13 Å from its sites. A learned potential took the relaxation's first steps, and DFT finished it.", "The formation energy is relative to double hcp La, hcp Lu (ferromagnetic in r²SCAN, unlike the real metal; the moments lower that metal by about 25 meV per Lu atom), hcp Sc (ferromagnetic in r²SCAN, unlike the real metal; the moments lower that metal by about 40 meV per Sc atom) and O₂ molecules."]}, "run_times": {"this_property": ["r²SCAN single point, 2 runs (20 atoms): 12 s (36 k-points, spin-polarised) and 17 s (144 k-points) on 4 vCPUs (AMD EPYC).", "r²SCAN relaxation (20 atoms, 36 k-points, 6 steps): 9 s on 16 vCPUs (AMD EPYC).", "r²SCAN single point with band energies (20 atoms, 36 k-points, bands at 72 k-points): 15 s on 16 vCPUs (AMD EPYC).", "r²SCAN single point with band energies (20 atoms, 36 k-points, bands at 4 k-points): 35 s on 4 vCPUs (Intel Xeon).", "The learned potential PET-MAD, first guess at the structure, which DFT may not use (20 atoms): 19 s on 4 vCPUs (AMD EPYC).", "r²SCAN single point, 4 runs (20 atoms): from 16 s (36 k-points, spin-polarised) to 25 s (48 k-points) on 4 vCPUs (AMD EPYC), summing to 82 s.", "r²SCAN relaxation (20 atoms, 36 k-points, 5 steps): 16 s on 4 vCPUs (AMD EPYC).", "r²SCAN relaxation (120 atoms, 2×2×2 k-mesh, 5 steps): 2.1 min on 16 vCPUs (AMD EPYC).", "r²SCAN single point with band energies, 2 runs: 9 s (20 atoms, 36 k-points, bands at 72 k-points) and 60 s (120 atoms, 1 k-point, bands at 7 k-points) on 16 vCPUs (AMD EPYC).", "r²SCAN single point with band energies, 4 runs (20 atoms): from 7 s (6 k-points, bands at 4 k-points) to 15 s (36 k-points, bands at 19 k-points) on 4 vCPUs (AMD EPYC), summing to 43 s.", "The learned potential PET-MAD, relaxations of the shaken end members, with the choice of their supercell (120 atoms): 88 s on 4 vCPUs (AMD EPYC).", "HSE06 single point with band energies, 4 runs (20 atoms, bands at 4 k-points): from 21 s (24 k-points) to 32 s (6 k-points) on 16 vCPUs (AMD EPYC), summing to 1.8 min.", "icet and the learned potential PET-MAD, search for a special quasirandom structure, and its relaxation to start DFT from (120 atoms): 34 s on 4 vCPUs (Intel Xeon).", "r²SCAN+SOC single point with band energies, 2 runs (20 atoms, 6 k-points, bands at 4 k-points): 22 to 25 s each on 4 vCPUs (AMD EPYC).", "r²SCAN+SOC single point with band energies (120 atoms, 1 k-point, bands at 1 k-point): 2.4 min on 16 vCPUs (AMD EPYC).", "HSE06 single point with unfolded bands (120 atoms, 1 k-point, bands at 4 k-points): 73 min on 16 vCPUs (AMD EPYC).", "Together these used 22 vCPU-hours.", "Its runs, timed or not, include those on its pure end members."]}}